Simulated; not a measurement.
{"formula": "Ca2NiIrO6", "space_group": "C2/m", "property": "effective masses", "method": {"name": "r²SCAN+U without spin–orbit coupling or phonons, as the bare bands' conductivity masses, averaged over each edge's carriers at 300 K", "program": "The DFT code and BoltzTraP2 26.3.1", "known_error": "We have no test on magnets, whose masses depend strongly on the functional and the U."}, "notes": ["A carrier's mass is the harmonic mean over directions.", "The distance to the next band is the least at one k-point, among the states within 0.1 eV of the edge.", "Spin–orbit coupling on its heavy atoms can change the masses markedly.", "The moments are held in their order, which a real crystal may have lost at 300 K. Another order, even of nearly the same energy, can halve or double a heavy mass.", "Values are capped at 50 mₑ. A heavier mass is only rough, and the interpolation's noise can make it far too light.", "These masses can depend strongly on the U, and with the same U two codes differed by a quarter in one of our tests. Real carriers in such a crystal may hop as small polarons, which are left out.", "The remaining notes are on the crystal's structure and ground state.", "With spin–orbit coupling a gap in r²SCAN+U is usually too narrow, so it needn't be nearer the real one than the gap without.", "The magnetic orders were compared without spin–orbit coupling, which is strong on Ir, and can change which is lowest.", "r²SCAN+U can choose the wrong magnetic order, or give one to a crystal that really has none."], "caution": "Some of these results are doubtful; see the notes after them.", "structure": {"cell": {"a": 9.39, "b": 5.426, "c": 5.494, "beta": 125.26}, "sites": [["Ca", "4i", 0.2498, 0, 0.7338], ["Ni", "2a", 0, 0, 0], ["Ir", "2d", 0, 0.5, 0.5], ["O", "4i", 0.2593, 0, 0.1606], ["O", "8j", 0.0548, 0.254, 0.3132]], "relaxed_in": "r²SCAN+U (U = 2.4 eV on Ni)", "starting_structure": "a calculated one from the Alexandria database"}, "values": {"electron_mass_mₑ": 2.4, "electron_masses_by_direction_mₑ": {"along b": 0.87, "along a": 8.4, "normal to the ab plane": "over 50"}, "electron_density_of_states_mass_mₑ": 4.6, "effective_density_of_conduction_states_at_300_K_per_cm3": 2.5e+20, "distance_to_the_next_conduction_band_of_its_spin_eV": 0.11, "hole_mass_mₑ": 2.2, "hole_masses_by_direction_mₑ": {"at 11° from the normal to the ab plane": 1.2, "along b": 2.5, "at 11° from a": 6.0}, "hole_density_of_states_mass_mₑ": 2.8, "effective_density_of_valence_states_at_300_K_per_cm3": 1.2e+20, "distance_to_the_next_valence_band_of_its_spin_eV": 0.15}, "ground_state": {"method": "r²SCAN+U", "program": "dft", "energy_above_hull_meV_per_atom": 26, "magnetic_order": "antiferromagnetic"}, "notes_on_the_results": {"notes": ["Electrons: 0.87 mₑ along b, 8.41 along a and 130 normal to the ab plane, with a harmonic mean of 2.36. Their density-of-states mass, with all bands and valleys, is 4.64 mₑ. At the edge's own wavevector, the next band of its spin lies 0.30 eV higher. Among the states within 0.1 eV of the edge, that vertical distance falls to about 0.11 eV.", "The gap of these bands, 0.67 eV, is well under HSE06's, 1.72, but HSE06 can overstate the gaps of such compounds, so either may be the nearer.", "The magnetic cell is twice as large as the crystal's primitive cell. That folds the bands, so the next band can be the same one, brought from another wavevector.", "The remaining notes are on the crystal's structure and ground state.", "The crystal lies 26 meV per atom above another structure of this formula, one from the Materials Project in space group P2_1/c.", "In its magnetic order, a distortion shifts atoms by up to 0.03 Å, which is averaged out in the structure that is given.", "The crystal has moments on Ir, which has no U, and in our tests on such compounds the gap in r²SCAN+U was typically a third of HSE06's."]}, "run_times": {"this_property": ["r²SCAN+U single point with band energies, 5 runs (20 atoms, 192 k-points, spin-polarised): from 44 s (bands at 78 k-points) to 1.9 min (bands at 320 k-points) on 16 vCPUs (AMD EPYC), summing to 7.1 min.", "BoltzTraP2, band interpolation and Boltzmann transport (20 atoms, 12 bands, 589 irreducible k-points): 12 s on 4 vCPUs (AMD EPYC).", "Together these used 1.9 vCPU-hours."]}}